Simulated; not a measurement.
{"film": "Ru", "face": "Ru(10-11)", "precursor": "Ru(acac)3", "co_reactants": ["O3"], "abbreviations": {"Hacac": "acetylacetone (enol), C5H8O2", "acac": "acetylacetonate, C5H7O2"}, "about": "A calculated cycle of thermal atomic layer deposition (ALD), in growth on one face of the film itself, so it says nothing of nucleation on another material. Its values are calculated, and use a measurement only where they say so. The precursor and the process may never have been tried, and volatility wasn't calculated. * marks an adsorbed species, (g) a gas and (s) a solid. Formulas show which atoms are joined, and no multiple bonds.", "caveat": "In rev-vdW-DF2's tests of this slab with Cl, CO and an adatom, a finer k-mesh than the energies' moved an energy of adsorption by up to 0.02 eV (1.0%), a wider cell (where the site was the same) by 0.008 eV (0.4%), and more held layers by 0.09 eV (4.8%), where the percentages are of those energies' mean size.", "series": ["Thermal ALD on Ru(10-11) with O3, in which the metal's precursor changes", "Thermal ALD on Ru(10-11) from Ru(acac)3, in which the co-reactant changes", "Thermal ALD from Ru(acac)3 and O3, in which the film or its face changes"], "conditions": "Ru(acac)3 at 10 Pa for 2 s, then O3 at 100 Pa for 10 s, each followed by 5 s in vacuum.", "method": {"slab": "The slab was cut from the crystal at rev-vdW-DF2's lattice (a = 2.711, c = 4.276 Å), and is 6.5 Å thick, with its lowest 50% of atoms held. In rev-vdW-DF2 its surface energy is 10% above that of the lowest face that was tried, (0001).", "dft": "Plane-wave PAW DFT in our DFT code. Each adsorbed fragment and each step was calculated alone on a slab about 11 to 14 Å wide. Learned potentials proposed poses and paths, and rev-vdW-DF2 gave the structures and the adsorbates' harmonic vibrations. r²SCAN+rVV10, optB88-vdW and RPBE are single points on those. optB88-vdW is close kin to rev-vdW-DF2, so their agreement shows little. RPBE has no dispersion, and can leave a molecule unbound on those structures, which acts as a false barrier to its landing, so its kinetics means little for bulky precursors.", "network": "The steps were listed by rule: the loss of each ligand, the scissions of small fragments, chosen transfers of H and of ligands, and the ways to volatile products. A step outside that list may be faster. A metal complex or silane that any of our cycles doses is taken only in the pose in which it lands, even where a step makes it on the face. Some have a form that is lower by 0.2 to about 2 eV, so such a step can be far too slow. A larger ligand breaks down only by the one or two routes that a rough search with the learned potential PET-MAD found easiest, and takes H in one order. That choice matters: for one Ru precursor, adding other cycles' carbon fragments cut the growth 7 to 600 times, and the precursor's own deposition thousands of times.", "rates": "Harmonic transition-state theory, on the adsorbates' own modes less a saddle's lowest, with those under 50 cm⁻¹ raised to that, and ideal gases with their full entropy. There's no tunnelling, and equivalent paths count once. Diffusion and a molecule's landing in its adsorbed state are assumed to have no barrier. An atom joins or leaves a solid, with no barrier, as a bare adatom. On a flat face a lone one usually lies well above the solid, so the last ligand may leave more easily at a real step or island. A metal atom can also do so with one of the face's O, as at a kink, and in a further run with one halogen. Either can give etching, which may or may not be real. Where DFT's layers of a compound film's own elements, or of Al or Zn, gather into islands, atoms also pass straight between those and the solids, which can speed etching as well as growth, though a step's values are a lone adatom's. Other atoms first have to leave theirs.", "simulation": "Our own mean-field rate equations, with 15 sites a nm² and nothing fitted to measurements, ran from the clean face for up to 100 cycles. Residues can go on building up for thousands, so even a growth that isn't marked as still changing may later fall, or stop. By-products never return, one with a metal, Si or B but no C or H leaves no faster than its vapour pressure in that functional allows (where it isn't also a reactant, and the calculated solids and 100 Pa of O2 can make it up; RPBE's is often many powers of ten above the others', and can give false etching), and the face keeps its structure. In a cycle, residues stay on top and block the face, and a solid that their chemical potentials favour is only noted. The precursor was also run by itself, on the steps that all its cycles on this face share, and once more with its metal's carbides, nitrides, oxides and phosphides free to grow and one atomic layer of the film within reach. Any carbon of its own can also become graphite, with no barrier, in a third such run, and in no other. In those three its own O, and its N except on a nitride, are crowded as its other fragments are. No other solid has a surface of its own, so the model can miss the growth of an oxide that ends a real window. The cycles ended sooner only where they repeated exactly, or were very slow to integrate. Any others are marked as still changing if their deposit varied by over 5% plus 0.005 atoms a nm² in the last 30, unless they swing. A swing's mean can depend on the time steps. Bare foreign adatoms that are under 1e-20 a site name no solid, unless the face also holds islands of them, or bare carbon chains.", "crowding": "A fragment's binding weakens as in DFT's layers of it, or of one with the same two or more atoms other than H, and steeply beyond the densest, which a small cell can make too sharp for a large ligand. Any other, and NH3, is raised by the layer's spreading pressure times its van der Waals footprint, and if it's volatile by at most its binding. Any attraction in DFT's layers is left out, unless single atoms gather into islands. A gas with a calculated vapour pressure counts as volatile above 1e-4 Pa, a sharp switch that can itself start or stop the growth. Only this cycle's own layers lend their curves, so another cycle on this face may crowd the same fragment differently. A molecule that may lie on top of the layer takes almost no room, so one that evaporates slowly can pile up past a layer. A metal complex's saddle is raised as its reactants are, and any other by the mean of its two sides. There are no hydrogen bonds between unlike species, so NH3 and H2O are hindered too much. In 5678 of our rev-vdW-DF2 calculations of a fragment or a saddle in a layer of another, made after this rule was chosen, the mean rise was 0.52 eV, and 0.80 eV by this rule, whose mean error was 0.50 eV (77% of the rises' mean size). 40% of those layers were of O, CO, Cl or F, and 75% on pure metals. A full layer can jam, since a step's products need their whole size in it, which can give a false lack of growth. Growth can be very sensitive to those sizes: making one residue 7% smaller cut one cycle's a hundredfold, and giving fragments that differ only in H their own sizes, in place of one, moved some onsets by over 200 K, in several functionals alike. The model also assumes that H crowds only H, that bare metal atoms crowd only each other, that a co-reactant's own O, N, halogen, Si, B, Al or Zn species crowd only each other (but for O beside a halide or oxide precursor), and that all the rest crowd each other. In DFT's layers those groups do crowd each other. The assumption stands in for a real layer's defects and for reactions on top of it, so the groups' amounts can add up to more than a real face holds. One further run has a single group. Where a layer was calculated in two cells, and its lone fragment binds more strongly in the wider one than in the narrower, that gain is left out, as is any smaller repulsion. Here an adsorbed metal atom with two or more O and nothing else is crowded as those O are, since by its footprint it would take the place of a layer of O. DFT's few cells of such oxides among O crowd them less than that, so their escape may be underestimated."}, "checks_against_measurements": ["This model missed our pass mark against published processes (70% of each outcome right, and temperatures within 50 K, better than guessing their median and 75% in order). So did an earlier version, whose cases guided its changes. It ran at its own doses, on flat faces, and is fitted to no case, but wasn't built blind to any. Growth counted, self-limited or not, at any temperature that the paper tried, unless one foreign solid stayed favoured. The figures are rev-vdW-DF2's. Its new cases are too few for a pass. Of 6 processes that grew the metal, it grew it in 3, but all of those are just old cases with one more dose. In 6 that grew an oxide or a nitride, it grew no metal, but nothing else either. For 7 precursors, its temperatures of decomposition were a mean 219 K from the published ones (42% of the absolute temperature; +162 K with its sign), or 120 K (23%; +40 K) if their carbon can become graphite, against 85 K for guessing their median. Many of the published ones are only upper bounds, and one is disputed. On the old cases, which are no test of the changes, it grew the metal in 19 of the 24 that did (RPBE in 4, and rev-vdW-DF2 in 2 if every adsorbate crowds every other), and wrongly in 3 of the 11 that didn't. It was off by 78 K (16%; +58 K) in 18 lowest reported temperatures of growth, against 47 K for guessing, and by 267 K (50%; +255 K) in 8 of decomposition, or 126 K (24%; +37 K) with graphite, against 86 K. Temperatures outside 50 to 650 °C count as those ends, and without graphite 9 of the 15 precursors didn't decompose below 650 °C. Most of the processes that grew the metal burn the ligands of Ru, Rh or Ir, and none confirms the model's growth from a chloride, or of a silicide or an aluminide.", "The model also missed our pass mark on published processes for Co, Cu, Ni, Pt, W and four nitrides, with no silicide or aluminide among them. They were listed beforehand, but the model was then changed after runs on closely related cycles, and a few weren't calculated. In rev-vdW-DF2 it grew the metal in 13 of 15 that did (7 if every adsorbate crowds every other, and 4 in RPBE), though two of those were only a Cu precursor's own decomposition. The count stayed at 13 until more of nitrogen's steps were added, which made it 14, but that came after these results had been seen, so the gain is no test. It grew the metal in just 2 of 12 more that had been set aside as poorer tests. It grew a conducting nitride in 2 of 10 that did, and only from 450 °C. Of 28 that gave an oxide, another nitride or nothing, it wrongly grew the conductor in 11 (4 with that crowding), and nothing in 14. With O₂ or O₃ as the only co-reactant, all 12 processes of Co, Cu, Ni and W really gave oxides, but it gave the metal in 7. It was off by a mean 122 K (23% of the absolute temperature; +89 K with its sign) in 11 lowest reported temperatures of growth, most of all on the nitrides, against 79 K for guessing their median. In 11 temperatures of decomposition, many only bounds and none on Cu or Ni, it was off by 264 K (51%; +264 K), or 135 K (26%; +84 K) with graphite, against 66 K. Those figures count as 650 °C the 2 that didn't grow below that, and the 7 that didn't decompose (1 with graphite).", "Against the tabulated enthalpies of 26 whole reactions of 12 precursors (halides, carbonyls and RuO₄), for each molecule of precursor, the mean absolute error was 1.57 eV (47% of the mean size) in rev-vdW-DF2, 1.59 (47%) in r²SCAN+rVV10, 1.94 (57%) in optB88-vdW and 1.76 (52%) in RPBE. Every one was too far uphill in every method, so the methods' spread doesn't show this error. VASP repeated three of them in all but RPBE, and was a further 0.05 to 0.36 eV uphill (2% to 13% of the error). In rev-vdW-DF2, 93 differences between them of over 0.3 eV (5.1 on average) were 15% off, and 95% had the right sign. So rev-vdW-DF2 missed our pass mark (0.5 eV and 15%). For 3 that burn two precursors' ligands, the mean absolute error was 5.53 eV (8.9% of the mean size) in rev-vdW-DF2, 4.46 (7.1%) in r²SCAN+rVV10, 5.67 (9.1%) in optB88-vdW and 4.88 (7.8%) in RPBE. So rev-vdW-DF2 missed our pass mark (the same).", "Against 15 barriers of small molecules on Ru, Rh, Ir and NiAl, derived from measurements (three are those of functionals that match molecular beams, one of them RPBE), the mean absolute error was 0.41 eV (46% of the mean size) in rev-vdW-DF2, 0.50 (55%) in r²SCAN+rVV10, 0.35 (39%) in optB88-vdW and 0.16 (18%) in RPBE. On average rev-vdW-DF2 put the 7 from the gas 0.56 eV (77%) too low, the 5 splittings on the surface 0.29 eV (31%) too low and the 3 recombinations 0.28 eV (22%) too high. In rev-vdW-DF2, 29 differences between them of over 0.2 eV (0.87 on average) were 58% off, and 86% had the right sign. So rev-vdW-DF2 missed our pass mark (0.2 eV and 25%, with differences under 50% off and 85% right in sign). RPBE met it. Trends between faces are barely tested. No measured case had a halogen, a precursor or a large ligand, or was on Mo or a silicide.", "Against 9 binding energies of H, O and small molecules on Ru, Rh and Ir, derived from measurements, the mean absolute error was 0.33 eV (29% of the mean size) in rev-vdW-DF2, 0.49 (43%) in r²SCAN+rVV10, 0.33 (29%) in optB88-vdW and 0.29 (25%) in RPBE. In rev-vdW-DF2, all of them were too strong. RPBE's error is mostly that of NH₃ and two alkanes, which it binds too weakly or not at all. In rev-vdW-DF2, 7 differences between them of over 0.2 eV (0.61 on average) were 25% off, and 100% had the right sign. So rev-vdW-DF2 missed our pass mark (0.2 eV and 25%, with differences under 50% off and 85% right in sign). Trends between faces are barely tested. No measured case had a halogen, a precursor or a large ligand, or was on Mo or a compound."], "this_network": {"fragments": 85, "steps": {"with a saddle": 146, "with no saddle on their lowest proposed path": 3, "with an estimated top": 3}, "layers": 11}, "how_steps_are_given": "Each functional's list is the reaction energy and the barrier (electronic, in eV), and log10 of the rate constant per second at 200, 300 and 400 °C. All are for the bare face, and count from reactants that lie apart, so crowding changes them. A rate is the constant times each reactant's coverage, and a landing's is for one site at its dose's pressure. The bonds and the prefactor are rev-vdW-DF2's, and the prefactor goes with the electronic barrier at 300 °C. The lists of fastest steps rank only scissions, chosen transfers and desorption, and not additions or most other reverse steps, which may be faster.", "cycle": {"simulation": "rev-vdW-DF2's at 300 °C", "outcome": "self-limited growth", "its last cycle's balance for each Ru atom, to two figures, without traces but with side reactions, which an endless supply of gas can make huge": "Ru(acac)3(g) + 7.7e+06 O3(g) → Ru(s) + 8.3 CO2(g) + 6.7 CO(g) + 8.4 H2(g) + 1.2e+07 O2(g) + 2 H2O(g)", "route": "One closed route along that cycle's net flows, for one unit of Ru. Others run beside it, so its net reaction needn't be the balance.", "net": {"reaction": "Ru(acac)3(g) + 5 O3(g) → Ru(s) + 6 CO2(g) + 9 CO(g) + 21/2 H2(g)", "electronic energy, and free energy at 200, 300 and 400 °C with each gas at 1 bar, in eV": {"rev-vdW-DF2": [-23.34, -38.65, -41.33, -44.02], "r²SCAN+rVV10": [-23.62, -38.92, -41.61, -44.3], "optB88-vdW": [-24.09, -39.4, -42.08, -44.77], "RPBE": [-26.2, -41.51, -44.19, -46.88]}, "agreement": "The functionals agree on the sign at 300 °C, where they differ by up to 2.86 eV, or 7% of its mean size.", "by_other_methods": {"about": "Enthalpy at 298 K, partly from measurement. The gases and the solid's free atoms are in each method, in Gaussians, with rev-vdW-DF2's vibrations. The atoms condense by their elements' measured enthalpies of sublimation (CRC Handbook, 2000), and a compound forms from its elements in rev-vdW-DF2. It has no spin–orbit coupling, whose lowering of a heavy atom would put deposition further downhill. No rate or simulation uses it. Against the tabulated enthalpies of 12 reductions of gaseous halides and oxides by H₂, the mean absolute error was 0.46 eV (20% of the mean size) in ωB97M-V, 0.55 (23%) in ωB97M(2) and 0.35 (15%) in CCSD(T). So ωB97M-V missed our pass mark (0.5 eV and 15%). On the 26 reactions by which the slabs' methods were checked, the mean absolute error was 0.72 eV (21% of the mean size) in ωB97M-V, 0.85 (25%) in ωB97M(2) and 0.32 (9.4%) in CCSD(T). On the 3 that burn ligands, the mean absolute error was 1.68 eV (2.7% of the mean size) in ωB97M-V, 1.68 (2.7%) in ωB97M(2) and 0.32 (2.1%) in CCSD(T) (on the 1 that gave a value). No scored case had Rh or Ir.", "enthalpy_at_25_°C_eV": {"ωB97M-V": -32.14, "ωB97M(2)": -32.14}}}, "doses": [{"dose": "Ru(acac)3", "sum": "Ru(acac)3(g) + 3 O* → Ru(s) + 9 CO(g) + 21/2 H2(g) + 6 C*", "steps": [{"step": "Ru(acac)3(g) → Ru(acac)3*", "rev-vdW-DF2": [-5.55, 0.0, 3.6, 3.6, 3.5], "r²SCAN+rVV10": [-6.45, 0.0, 3.6, 3.6, 3.5], "optB88-vdW": [-5.32, 0.0, 3.6, 3.6, 3.5], "RPBE": [-0.76, 0.0, 1.8, 0.2, -0.9]}, {"step": "Ru(acac)3* → Ru(CH3C(O)CHC(CH2)O)(acac)2* + H*", "rev-vdW-DF2": [-0.68, 0.08, 12.5, 12.6, 12.6], "r²SCAN+rVV10": [-0.75, 0.09, 12.4, 12.5, 12.5], "optB88-vdW": [-0.67, 0.11, 12.2, 12.3, 12.4], "RPBE": [-0.65, 0.13, 12.0, 12.1, 12.2], "bonds_at_the_saddle": "C–H 1.44 Å", "log10_prefactor": 13.3}, {"step": "Ru(CH3C(O)CHC(CH2)O)(acac)2* → Ru(acac)2* + CH3C(O)CHC(CH2)O*", "rev-vdW-DF2": [-0.72, 1.1, 2.3, 4.3, 5.7], "r²SCAN+rVV10": [-0.7, 1.15, 1.7, 3.9, 5.4], "optB88-vdW": [-0.5, 1.1, 2.3, 4.3, 5.7], "RPBE": [-0.28, 0.94, 4.0, 5.7, 7.0], "bonds_at_the_saddle": "Ru–O 2.45 Å", "log10_prefactor": 14.0}, {"step": "Ru(acac)2* → Ru(CH3C(O)CHC(CH2)O)(acac)* + H*", "rev-vdW-DF2": [-0.72, 0.08, 12.0, 12.0, 12.0], "r²SCAN+rVV10": [-0.94, 0.0, 13.0, 13.1, 13.1], "optB88-vdW": [-0.67, 0.16, 11.2, 11.3, 11.4], "RPBE": [-0.39, 0.41, 8.5, 9.1, 9.5], "bonds_at_the_saddle": "C–H 1.41 Å", "log10_prefactor": 12.7}, {"step": "Ru(CH3C(O)CHC(CH2)O)(acac)* → Ru(acac)* + CH3C(O)CHC(CH2)O*", "rev-vdW-DF2": [-0.5, 1.49, 0.1, 2.8, 4.7], "r²SCAN+rVV10": [-0.37, 1.6, -1.1, 1.8, 3.8], "optB88-vdW": [-0.53, 1.46, 0.3, 3.0, 4.9], "RPBE": [-0.89, 1.07, 4.5, 6.4, 7.8], "bonds_at_the_saddle": "Ru–O 2.93 Å", "log10_prefactor": 15.8}, {"step": "Ru(acac)* → Ru(CH3C(O)CHC(CH2)O)* + H*", "rev-vdW-DF2": [-0.56, 0.2, 11.9, 12.1, 12.2], "r²SCAN+rVV10": [-0.67, 0.14, 12.6, 12.7, 12.7], "optB88-vdW": [-0.4, 0.34, 10.5, 10.9, 11.2], "RPBE": [-0.41, 0.31, 10.8, 11.1, 11.4], "bonds_at_the_saddle": "C–H 1.49 Å", "log10_prefactor": 13.9}, {"step": "Ru(CH3C(O)CHC(CH2)O)* → Ru* + CH3C(O)CHC(CH2)O*", "rev-vdW-DF2": [-0.29, 0.74, 5.7, 7.0, 7.9], "r²SCAN+rVV10": [-0.27, 0.74, 5.7, 7.0, 7.9], "optB88-vdW": [-0.32, 0.74, 5.8, 7.1, 8.0], "RPBE": [-0.18, 0.8, 5.1, 6.5, 7.5], "bonds_at_the_saddle": "Ru–O 2.81 Å", "log10_prefactor": 13.5}, {"step": "CH3C(O)CHC(CH2)O* → CH2C(O)CHC(CH2)O* + H*", "times": "3", "rev-vdW-DF2": [-0.51, 0.26, 11.1, 11.4, 11.6], "r²SCAN+rVV10": [-0.65, 0.2, 11.8, 12.0, 12.1], "optB88-vdW": [-0.42, 0.36, 10.1, 10.6, 10.9], "RPBE": [-0.29, 0.44, 9.2, 9.8, 10.3], "bonds_at_the_saddle": "C–H 1.43 Å", "log10_prefactor": 13.7}, {"step": "CH2C(O)CHC(CH2)O* → CH2C(O)CHC(CH)O* + H*", "times": "3", "rev-vdW-DF2": [0.13, 0.85, 5.8, 7.1, 8.1], "r²SCAN+rVV10": [0.07, 0.87, 5.7, 7.0, 8.0], "optB88-vdW": [0.28, 0.98, 4.5, 6.0, 7.1], "RPBE": [0.34, 1.03, 3.9, 5.5, 6.7], "bonds_at_the_saddle": "C–H 1.60 Å", "log10_prefactor": 14.6}, {"step": "CH2C(O)CHC(CH)O* → CH2C(O)CHC(C)O* + H*", "times": "3", "rev-vdW-DF2": [-0.41, 0.46, 9.4, 10.2, 10.7], "r²SCAN+rVV10": [-0.53, 0.46, 9.4, 10.1, 10.6], "optB88-vdW": [-0.31, 0.49, 9.1, 9.9, 10.4], "RPBE": [-0.37, 0.21, 12.1, 12.3, 12.5], "bonds_at_the_saddle": "C–H 1.53 Å", "log10_prefactor": 14.2}, {"step": "CH2C(O)CHC(C)O* → CH2C(CH)O* + CCO*", "times": "3", "rev-vdW-DF2": [0.07, 1.1, 3.1, 5.1, 6.5], "r²SCAN+rVV10": [0.18, 1.29, 1.1, 3.4, 5.1], "optB88-vdW": [-0.02, 1.06, 3.5, 5.4, 6.8], "RPBE": [-0.39, 0.83, 6.0, 7.5, 8.6], "bonds_at_the_saddle": "C–C 2.11 Å", "log10_prefactor": 14.8}, {"step": "CH2C(CH)O* → CH2C(C)O* + H*", "times": "3", "rev-vdW-DF2": [-0.49, 0.4, 10.2, 10.8, 11.2], "r²SCAN+rVV10": [-0.64, 0.34, 10.8, 11.3, 11.6], "optB88-vdW": [-0.34, 0.51, 9.0, 9.8, 10.3], "RPBE": [-0.38, 0.38, 10.4, 11.0, 11.4], "bonds_at_the_saddle": "C–H 1.48 Å", "log10_prefactor": 14.3}, {"step": "CH2C(C)O* → CCO* + CH2*", "times": "3", "rev-vdW-DF2": [-0.26, 0.67, 7.8, 9.0, 9.8], "r²SCAN+rVV10": [-0.2, 0.8, 6.5, 7.8, 8.8], "optB88-vdW": [-0.26, 0.69, 7.6, 8.8, 9.6], "RPBE": [-0.56, 0.44, 10.3, 11.0, 11.5], "bonds_at_the_saddle": "C–C 1.96 Å", "log10_prefactor": 14.9}, {"step": "CH2* → CH* + H*", "times": "3", "rev-vdW-DF2": [-0.92, 0.11, 12.5, 12.6, 12.7], "r²SCAN+rVV10": [-1.02, 0.1, 12.6, 12.7, 12.8], "optB88-vdW": [-0.86, 0.16, 12.0, 12.2, 12.3], "RPBE": [-0.84, 0.17, 11.9, 12.1, 12.2], "bonds_at_the_saddle": "C–H 1.45 Å", "log10_prefactor": 13.6}, {"step": "Ru* → Ru(s)", "reaction_energy_eV": {"rev-vdW-DF2": -0.82, "r²SCAN+rVV10": -0.86, "optB88-vdW": -0.75, "RPBE": -0.7}}, {"step": "CCO* → CO* + C*", "times": "9", "rev-vdW-DF2": [-0.98, 0.49, 8.1, 8.9, 9.5], "r²SCAN+rVV10": [-1.14, 0.44, 8.6, 9.3, 9.8], "optB88-vdW": [-0.84, 0.61, 6.8, 7.8, 8.6], "RPBE": [-0.78, 0.59, 7.0, 8.0, 8.7], "bonds_at_the_saddle": "C–C 1.67 Å", "log10_prefactor": 13.2}, {"step": "CO* → CO(g)", "times": "9", "rev-vdW-DF2": [2.19, 2.19, -6.9, -2.9, -0.2], "r²SCAN+rVV10": [2.37, 2.37, -8.8, -4.5, -1.5], "optB88-vdW": [2.07, 2.07, -5.6, -1.8, 0.7], "RPBE": [1.63, 1.63, -0.9, 2.0, 4.0], "log10_prefactor": 16.3}, {"step": "CH* + C* → CHC*", "times": "3", "rev-vdW-DF2": [1.05, 1.58, -3.8, -0.8, 1.3], "r²SCAN+rVV10": [1.2, 1.72, -5.2, -2.0, 0.2], "optB88-vdW": [0.97, 1.55, -3.5, -0.6, 1.4], "RPBE": [0.96, 1.52, -3.1, -0.3, 1.7], "bonds_at_the_saddle": "C–C 1.92 Å", "log10_prefactor": 13.1}, {"step": "CHC* → C2* + H*", "times": "3", "rev-vdW-DF2": [0.4, 1.44, -0.4, 2.0, 3.7], "r²SCAN+rVV10": [0.31, 1.44, -0.4, 2.0, 3.7], "optB88-vdW": [0.47, 1.51, -1.2, 1.3, 3.1], "RPBE": [0.49, 1.49, -1.0, 1.5, 3.3], "bonds_at_the_saddle": "C–H 1.46 Å", "log10_prefactor": 14.6}, {"step": "C2* + O* → CCO*", "times": "3", "rev-vdW-DF2": [0.18, 1.66, -4.6, -1.5, 0.6], "r²SCAN+rVV10": [0.36, 1.82, -6.3, -2.9, -0.6], "optB88-vdW": [0.07, 1.6, -3.9, -1.0, 1.1], "RPBE": [-0.18, 1.67, -4.7, -1.6, 0.6], "bonds_at_the_saddle": "C–O 1.85 Å", "log10_prefactor": 13.1}, {"step": "2 H* → H2*, with no saddle by assumption", "times": "21/2", "note": "Many starts of H2* fell apart as they relaxed on the learned potential PET-MAD, so the simulation lets it split and rejoin with no saddle, beside any path that has one. DFT didn't test that.", "reaction_energy_eV": {"rev-vdW-DF2": 0.81, "r²SCAN+rVV10": 0.92, "optB88-vdW": 0.74, "RPBE": 0.74}}, {"step": "H2* → H2(g)", "times": "21/2", "rev-vdW-DF2": [0.53, 0.53, 9.0, 9.9, 10.5], "r²SCAN+rVV10": [0.68, 0.68, 7.4, 8.6, 9.4], "optB88-vdW": [0.47, 0.47, 9.6, 10.4, 10.9], "RPBE": [0.32, 0.32, 11.3, 11.8, 12.1], "log10_prefactor": 14.6}]}, {"dose": "O3", "sum": "5 O3(g) + 6 C* → 6 CO2(g) + 3 O*", "steps": [{"step": "O3(g) → 3 O*", "times": "5", "note": "No minimum was found for O3*, whose pieces stand for it.", "rev-vdW-DF2": [-10.74, 0.0, 5.1, 5.0, 5.0], "r²SCAN+rVV10": [-11.52, 0.0, 5.1, 5.0, 5.0], "optB88-vdW": [-10.78, 0.0, 5.1, 5.0, 5.0], "RPBE": [-9.54, 0.0, 5.1, 5.0, 5.0]}, {"step": "C* + O* → CO*", "times": "6", "rev-vdW-DF2": [0.78, 2.29, -10.9, -6.7, -3.7], "r²SCAN+rVV10": [0.95, 2.45, -12.6, -8.1, -4.9], "optB88-vdW": [0.69, 2.28, -10.8, -6.6, -3.6], "RPBE": [0.52, 2.25, -10.5, -6.4, -3.4], "bonds_at_the_saddle": "C–O 1.76 Å", "log10_prefactor": 13.4}, {"step": "CO* + O* → CO2*", "times": "6", "rev-vdW-DF2": [1.28, 1.52, -3.3, -0.5, 1.5], "r²SCAN+rVV10": [1.24, 1.58, -4.0, -1.0, 1.0], "optB88-vdW": [1.27, 1.46, -2.7, 0.1, 2.0], "RPBE": [1.4, 1.51, -3.2, -0.4, 1.6], "bonds_at_the_saddle": "C–O 1.68 Å", "log10_prefactor": 12.9}, {"step": "CO2* → CO2(g)", "times": "6", "rev-vdW-DF2": [0.86, 0.86, 7.4, 9.0, 10.1], "r²SCAN+rVV10": [1.14, 1.14, 4.4, 6.5, 8.0], "optB88-vdW": [0.79, 0.79, 8.1, 9.6, 10.6], "RPBE": [-0.15, 0.0, 13.0, 13.1, 13.1], "log10_prefactor": 16.5}]}]}, "competing_reactions": {"fastest_steps_of_each_reactant_and_ligand": {"Ru(acac)3*": [{"step": "Ru(acac)3* → Ru(CH3C(O)CHC(CH2)O)(acac)2* + H*", "values": "as above"}, {"step": "Ru(acac)3* → Ru(acac)2* + acac*", "rev-vdW-DF2": [-0.85, 0.5, 7.7, 8.7, 9.4], "r²SCAN+rVV10": [-0.81, 0.67, 5.9, 7.3, 8.2], "optB88-vdW": [-0.61, 0.43, 8.5, 9.3, 9.9], "RPBE": [-0.41, 0.28, 10.1, 10.7, 11.1], "bonds_at_the_saddle": "Ru–O 2.78 Å", "log10_prefactor": 13.1}, {"step": "Ru(acac)3* + O* → Ru(CH3C(O)CHC(CH2)O)(acac)2* + OH*", "rev-vdW-DF2": [-0.09, 0.98, 3.2, 4.9, 6.1], "r²SCAN+rVV10": [-0.14, 1.06, 2.3, 4.2, 5.5], "optB88-vdW": [-0.12, 0.91, 3.9, 5.4, 6.6], "RPBE": [-0.05, 0.9, 4.0, 5.5, 6.6], "bonds_at_the_saddle": "C–H 1.54 Å, H–O 1.13 Å", "log10_prefactor": 13.5}, {"step": "Ru(acac)3* → Ru(acac)3(g)", "rev-vdW-DF2": [5.55, 5.55, -36.2, -25.6, -18.3], "r²SCAN+rVV10": [6.45, 6.45, -45.9, -33.6, -25.0], "optB88-vdW": [5.32, 5.32, -33.7, -23.6, -16.5], "RPBE": [0.76, 0.76, 13.0, 13.1, 13.1], "log10_prefactor": 23.1}], "acac*": [{"step": "acac* → CH3C(O)CHC(CH2)O* + H*", "rev-vdW-DF2": [-0.56, 0.14, 12.3, 12.4, 12.5], "r²SCAN+rVV10": [-0.64, 0.14, 12.3, 12.4, 12.5], "optB88-vdW": [-0.55, 0.17, 11.9, 12.1, 12.3], "RPBE": [-0.52, 0.17, 12.0, 12.2, 12.3], "bonds_at_the_saddle": "C–H 1.50 Å", "log10_prefactor": 13.7}, {"step": "acac* + O* → CH3C(O)CHC(CH2)O* + OH*", "rev-vdW-DF2": [0.03, 1.13, 2.1, 4.0, 5.4], "r²SCAN+rVV10": [-0.03, 1.2, 1.4, 3.4, 4.9], "optB88-vdW": [0.0, 1.15, 1.9, 3.8, 5.2], "RPBE": [0.08, 1.19, 1.4, 3.5, 4.9], "bonds_at_the_saddle": "C–H 1.41 Å, H–O 1.35 Å", "log10_prefactor": 14.0}]}, "the_precursor_alone": {"about": "One dose and purge of the precursor on the clean face at 400 °C, in rev-vdW-DF2's simulation.", "gases_given_off_less_taken_up_per_nm2": {"H2(g)": 14, "CO(g)": 9.1, "Ru(acac)3(g)": -1.5, "CO2(g)": 0.1}, "left_on_each_nm2": {"CHCC*": 4.1, "C*": 0.94, "C2*": 0.34}, "one_of_its_routes": "Ru(acac)3(g) → Ru(s) + 3 CHCC* + 6 CO(g) + 9 H2(g)", "steps": [{"step": "Ru(acac)3(g) → Ru(acac)3*", "values": "as above"}, {"step": "Ru(acac)3* → Ru(CH3C(O)CHC(CH2)O)(acac)2* + H*", "values": "as above"}, {"step": "Ru(CH3C(O)CHC(CH2)O)(acac)2* → Ru(acac)2* + CH3C(O)CHC(CH2)O*", "values": "as above"}, {"step": "Ru(acac)2* → Ru(CH3C(O)CHC(CH2)O)(acac)* + H*", "values": "as above"}, {"step": "Ru(CH3C(O)CHC(CH2)O)(acac)* → Ru(acac)* + CH3C(O)CHC(CH2)O*", "values": "as above"}, {"step": "Ru(acac)* → Ru(CH3C(O)CHC(CH2)O)* + H*", "values": "as above"}, {"step": "Ru(CH3C(O)CHC(CH2)O)* → Ru* + CH3C(O)CHC(CH2)O*", "values": "as above"}, {"step": "CH3C(O)CHC(CH2)O* → CH2C(O)CHC(CH2)O* + H*", "times": "3", "values": "as above"}, {"step": "CH2C(O)CHC(CH2)O* → CH2C(O)CHC(CH)O* + H*", "times": "3", "values": "as above"}, {"step": "CH2C(O)CHC(CH)O* → CH2C(O)CHC(C)O* + H*", "times": "3", "values": "as above"}, {"step": "CH2C(O)CHC(C)O* → CH2C(CH)O* + CCO*", "times": "3", "values": "as above"}, {"step": "CH2C(CH)O* → CH2C(C)O* + H*", "times": "3", "values": "as above"}, {"step": "CH2C(C)O* → CCO* + CH2*", "times": "3", "values": "as above"}, {"step": "CCO* → CO* + C*", "times": "6", "values": "as above"}, {"step": "CO* → CO(g)", "times": "6", "values": "as above"}, {"step": "CH2* → CH* + H*", "times": "3", "values": "as above"}, {"step": "CH* + C* → CHC*", "times": "3", "values": "as above"}, {"step": "CHC* + C* → CHCC*", "times": "3", "rev-vdW-DF2": [0.85, 1.76, -5.8, -2.5, -0.2], "r²SCAN+rVV10": [0.99, 1.86, -6.8, -3.3, -0.9], "optB88-vdW": [0.73, 1.76, -5.8, -2.5, -0.2], "RPBE": [0.79, 1.75, -5.6, -2.3, -0.1], "bonds_at_the_saddle": "C–C 1.82 Å", "log10_prefactor": 13.0}, {"step": "2 H* → H2*, with no saddle by assumption", "times": "9", "values": "as above"}, {"step": "H2* → H2(g)", "times": "9", "values": "as above"}, {"step": "Ru* → Ru(s)", "values": "as above"}]}, "by_thermodynamics": {"about": "Each reactant's most favourable overall reaction by itself or with the film, whatever its rate, among the calculated solids and this network's gases, by rev-vdW-DF2's free energy at 300 °C.", "Ru(acac)3": {"reaction": "Ru(acac)3(g) → Ru(s) + 27/4 C(s) + 3 CO2(g) + 21/4 CH4(g)", "electronic energy, and free energy at 200, 300 and 400 °C with each gas at 1 bar, in eV": {"rev-vdW-DF2": [-4.47, -9.47, -10.4, -11.32], "r²SCAN+rVV10": [-4.12, -9.11, -10.05, -10.97], "optB88-vdW": [-4.3, -9.3, -10.24, -11.15], "RPBE": [-5.27, -10.27, -11.2, -12.12]}, "agreement": "The functionals agree on the sign at 300 °C, where they differ by up to 1.15 eV, or 11% of its mean size."}, "O3": {"reaction": "3/2 Ru(s) + O3(g) → 3/2 RuO2(s)", "electronic energy, and free energy at 200, 300 and 400 °C with each gas at 1 bar, in eV": {"rev-vdW-DF2": [-6.59, -5.51, -5.3, -5.09], "r²SCAN+rVV10": [-7.4, -6.32, -6.11, -5.9], "optB88-vdW": [-7.05, -5.96, -5.75, -5.54], "RPBE": [-5.23, -4.15, -3.94, -3.73]}, "agreement": "The functionals agree on the sign at 300 °C, where they differ by up to 2.17 eV, or 41% of its mean size."}}, "decomposition_in_the_gas": {"method": "Single points in Gaussian bases in our DFT code, on PBE0-D3(BJ) structures, for the single steps that a search with the learned potential OrbMol-v2 found likeliest. Saddles have transition-state theory's rates, and bonds that break without one a ceiling, from rejoining at every collision. The rates are for 10 Pa of the vapour in 100 Pa of N2, and are forward ones alone, so less is lost where the products rejoin. Surfaces, chains and routes of several steps aren't counted, and can be far faster. Against 5 measured rates of silanes' and aluminium alkyls' eliminations at high pressure, the rates were off by a mean factor of 18.1 in ωB97M-V, 19.8 in PBE0-D3(BJ) and 86.0 in r²SCAN-D4. As free-energy barriers, in ωB97M-V, 8 differences between them of over 0.2 eV (0.68 on average) were 29% off, and 100% had the right sign. So ωB97M-V missed our pass mark (tenfold, with differences under 50% off and 85% right in sign). No transition metal's rate was checked, nor the slowing at low pressure. These rates aren't in the simulation.", "Ru(acac)3": {"fastest_at_400_°C": "Ru(acac)3 → Ru(CH3C(O)CHCO)(acac)2 + CH3", "log10 of a ceiling on the calculated channels' forward rate per second at 200, 300 and 400 °C": {"ωB97M-V": [-11.2, -6.0, -2.2], "PBE0-D3(BJ)": [-10.8, -5.5, -1.7], "r²SCAN-D4": [-7.6, -3.1, 0.1], "ωB97M(2)": [-9.3, -4.5, -1.1]}}, "O3": {"fastest_at_400_°C": "O3 → O2 + O", "log10 of a ceiling on the calculated channels' forward rate per second at 200, 300 and 400 °C": {"ωB97M-V": [0.5, 1.8, 2.7], "PBE0-D3(BJ)": [0.5, 1.8, 2.7], "r²SCAN-D4": [-1.4, 0.2, 1.4], "ωB97M(2)": [0.3, 1.6, 2.5], "CCSD(T)": [-1.6, 0.1, 1.3]}}}}, "simulated_growth": {"about": "Simulated every 25 °C. Growth is the metal's atoms a nm² in the last cycle, and counts from 0.15. It's unlimited, as in chemical vapour deposition, if it's over 30 or if a dose of the precursor by itself still deposits over a quarter as much after 200 to 1,900 s of it, on the shared steps, which lack any traps or routes that this cycle's add. That deposit may then still be changing, by tenfold or more. What one reactant deposits otherwise is named at about that share, and etching is a net loss of the metal. Such rates assume an endless supply of gas. Self-limited growth needn't be saturated, since the cycle may clear the residues that stop a reactant by itself. A window is where growth is self-limited, the metal's share of the deposit is within 9 at.% of the film's, the precursor doesn't go on depositing with its residues, and no foreign solid is named. One is named only if it's favoured at the end of every dose (in unlimited growth, of the precursor's), among the elements and the incomplete set of compounds, nearly all binary, that were calculated. The face also has to hold over one atom a nm² of each of its foreign elements, even if only in whole ligands, so a solid may be favoured within a window too. Of several, the one that gains most for each of its atoms is named, though another may be more stable. All four functionals put every checked deposition from a halide, a carbonyl or RuO4 too far uphill, by about half of its enthalpy's mean size, so a lack of growth, or etching, may be false even where they agree.", "doubt": "As the precursor lands, a ligand already lets go of much of its hold on the metal, so its binding includes that, and its first barriers aren't those of the whole molecule. Whether a search finds such a form is partly chance, and can make similar precursors' binding differ by over 2 eV. The precursor's carbon has no sink in the model's main runs, so any that stays shuts the face, and limits the growth by assumption. A lack of deposition by the precursor alone, or a window's upper end, is therefore no sign that it's stable. In the other limit, if its carbon can also become graphite with no barrier, which may be too easy, the precursor alone first goes on depositing at 175 °C in rev-vdW-DF2. Only bare C atoms and chains become graphite, so any other fragments can jam the face, and delay that by over 100 K. RuO3 leaves as fast as its vapour pressure in the model allows at 650 °C in r²SCAN+rVV10. That rate is an upper bound, and the pressure can be several powers of ten off, so any etching, onset or end of growth there is unsure. Up to 400 °C the film is etched as RuO4 in only some functionals (350 to 400 °C in RPBE), so that may be their error. Near or below the simulated amounts of O*, DFT's layers rebuild the face or react, so their saturation is unsure, and a real face may go on reacting. Whether rev-vdW-DF2 has a window rests on which adsorbates are assumed to crowd each other.", "rev-vdW-DF2": {"outcomes": {"50 to 150 °C": "no growth of Ru, with solid RuO2 favoured", "175 to 625 °C": "self-limited growth", "650 °C": "etching"}, "°C": [100, 150, 200, 250, 300, 350, 400], "Ru in a cycle": [0, 0, 1.3, 1.5, 2.1, 2.2, 2.4], "Ru from the precursor alone, with no sink for its carbon": [0, 0.0075, 0.0053, 0, 0, 0, 0], "Ru from the precursor alone, if its residues can form solids, and its carbon graphite, with no barrier": [0, 0.069, 2.0, 38, 460, 3300, 20000], "where_the_layer_swings_from_cycle_to_cycle_so_that_the_last_ones'_mean_is_given": "125 °C", "C left in broken ligands by its first dose": [8.0, 9.6, 17, 16, 15, 15, 14], "at_150_°C_where_the_cycles_give_no_growth": {"left_on_each_nm2": {"O*": 15, "RuO(acac)*": 1.9}, "most_limiting_step": "The face is still slowly filling with C and O, of which the doses remove less than they bring."}}, "r²SCAN+rVV10": {"outcomes": {"50 to 175 °C": "no growth of Ru, with solid RuO2 favoured", "200 to 650 °C": "self-limited growth"}, "°C": [100, 150, 200, 250, 300, 350, 400], "Ru in a cycle": [0, 0, 0.82, 1.4, 1.8, 2.1, 2.3], "Ru from the precursor alone, with no sink for its carbon": [0, 0, 0, 0, 0, 0, 0], "Ru from the precursor alone, if its residues can form solids, and its carbon graphite, with no barrier": [0, 0.0056, 0.33, 5.3, 81, 720, 4800], "C left in broken ligands by its first dose": [6.1, 9.1, 11, 17, 14, 16, 15], "at_175_°C_where_the_cycles_give_no_growth": {"left_on_each_nm2": {"O*": 15, "RuO(acac)*": 1.9}, "most_limiting_step": "Ru(acac)* → Ru(CH3C(O)CHC(CH2)O)* + H*, in the dose and purge of O3. Its barrier on the bare face is 0.14 eV. Made ten times faster both ways, it raises the growth a few cycles later from 2.3e-05 to 6.3e-05, the most of 1 tried that pile up no residue. Over the last 20 of 200 more cycles the mean growth is 1.1e-05 with that haste, and 9.5e-07 without."}}, "optB88-vdW": {"outcomes": {"50 to 125 °C": "no growth of Ru, with solid RuO2 favoured", "150 °C": "self-limited growth, with solid RuO2 favoured", "175 to 600 °C": "self-limited growth", "625 to 650 °C": "etching"}, "°C": [100, 150, 200, 250, 300, 350, 400], "Ru in a cycle": [0, 0.49, 1.3, 1.6, 2.2, 2.3, 2.5], "Ru from the precursor alone, with no sink for its carbon": [0, 0, 0.0063, 0, 0, 0, 0], "Ru from the precursor alone, if its residues can form solids, and its carbon graphite, with no barrier": [0, 0.14, 2.0, 29, 380, 1600, 7700], "C left in broken ligands by its first dose": [8.0, 10, 17, 16, 16, 15, 15], "at_125_°C_where_the_cycles_give_no_growth": {"left_on_each_nm2": {"O*": 15, "RuO(acac)*": 1.8, "CCO*": 0.32}, "most_limiting_step": "The face is still slowly filling with O, of which the doses remove less than they bring."}}, "RPBE": {"outcomes": {"50 to 150 °C": "no growth of Ru, with solid RuO2 favoured", "175 to 200 °C": "self-limited growth", "225 to 325 °C": "no growth of Ru", "350 to 650 °C": "etching"}, "°C": [100, 150, 200, 250, 300, 350, 400], "Ru in a cycle": [0, 0, 0.17, 0.14, -0.082, -0.19, -0.31], "Ru from the precursor alone, with no sink for its carbon": [0, 0, 0, 0, 0, 0, 0], "Ru from the precursor alone, if its residues can form solids, and its carbon graphite, with no barrier": [0, 0, 0, 0, 0, 0, 0], "C left in broken ligands by its first dose": [4.8, 2.5, 1.2, 1.2, 1.2, 1.2, 1.1], "at_150_°C_where_the_cycles_give_no_growth": {"left_on_each_nm2": {"O*": 11, "RuO(acac)*": 1.8}, "most_limiting_step": "Ru(acac)* → Ru(CH3C(O)CHC(CH2)O)* + H*, in the dose and purge of Ru(acac)3. Its barrier on the bare face is 0.31 eV. Made ten times faster both ways, it raises the growth a few cycles later from 3e-05 to 0.00028, the most of 1 tried that pile up no residue. Over the last 20 of 200 more cycles the mean growth is 0.00028 with that haste, and 3.3e-05 without."}}, "rev-vdW-DF2, if every adsorbate crowds every other": {"50 °C": "no growth of Ru, with solid RuO2 favoured", "75 to 275 °C": "no growth of Ru, with solid C favoured", "300 °C": "no growth of Ru, with solid RuO2 favoured", "325 to 375 °C": "self-limited growth, with solid C favoured", "400 to 475 °C": "no growth of Ru, with solid RuO2 favoured", "500 °C": "etching, with solid RuO2 favoured", "525 to 650 °C": "etching"}}, "one_simulated_cycle": {"about": "Cycle 3 of rev-vdW-DF2's simulation at 300 °C, on each nm². Only the largest amounts are given.", "doses": [{"dose": "Ru(acac)3", "gases_given_off_less_taken_up": {"H2(g)": 17, "CO(g)": 14, "CO2(g)": 2.8, "Ru(acac)3(g)": -2.1, "H2O(g)": 2.0}, "left_after_its_purge": {"CHCC*": 4.5, "O*": 4.1, "C*": 0.75}}, {"dose": "O3", "gases_given_off_less_taken_up": {"O2(g)": 24000000, "O3(g)": -16000000, "CO2(g)": 14, "H2O(g)": 2.2, "H2(g)": 0.022}, "left_after_its_purge": {"O*": 13}}]}, "simulated_window_up_to_400_°C": {"rev-vdW-DF2": "175 to 400 °C", "r²SCAN+rVV10": "200 to 400 °C", "optB88-vdW": "175 to 400 °C", "RPBE": "175 to 200 °C", "agreement": "All have one, and share 200 °C.", "rev-vdW-DF2, if every adsorbate crowds every other": "none", "what the precursor's own deposition leaves of each window if its carbon can also become graphite with no barrier": {"rev-vdW-DF2": "none", "r²SCAN+rVV10": "none", "optB88-vdW": "none", "RPBE": "175 to 200 °C"}, "caveat": "Within rev-vdW-DF2's window, a long dose of the precursor by itself favours solid C. It might go on decomposing on that solid, which the model can't show, so a real window may end far lower.", "solids_within_a_cycle": "At 300 °C rev-vdW-DF2 favours solid C after Ru(acac)3, by 0.55 eV an atom; and RuO2 after O3, by 0.71 eV an atom. The model keeps such atoms on top, for another dose to remove, so a real film may be less pure, or that solid.", "self-limited growth, without the window's other conditions": {"rev-vdW-DF2": "175 to 400 °C", "r²SCAN+rVV10": "200 to 400 °C", "optB88-vdW": "150 to 400 °C", "RPBE": "175 to 200 °C"}}}